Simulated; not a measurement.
{"title": "Hf dissolved in IrSi", "series": ["Guests in IrSi, on the Ir site", "Guests in IrSi, on the Si site", "Hf in silicides, on a metal's site", "Hf in silicides, on a non-metal's site"], "method": "Plane-wave PAW DFT in our DFT code, in a neutral periodic cell of the ideal crystal, of fixed size, at 0 K, with no zero-point energy or spin–orbit coupling. The learned potential PET-OMat-S 1.0 proposed starting structures, and gives none of the values. r²SCAN relaxed them with quicker settings: a 2×2×2 k-mesh, a smearing of 0.2 eV, coarser grids, larger cores for a host's late metals, and plane waves that fade out around 390 eV. r²SCAN's energies are single points at those structures, on a 6×6×5 mesh (interpolated from a coarser one) with that cutoff at 570 eV and a search for lower electronic and magnetic states, and are extrapolated from a smearing of 0.1 eV to none. PBEsol, RPBE and optB86b-vdW gave single points on the coarse mesh, with spin only where r²SCAN has moments and with those structures stretched to each one's own lattice, and take r²SCAN's correction for the mesh.", "definitions": "A solution energy is that of putting one guest atom in the crystal, and is positive where that costs energy. The guest comes from hexagonal close-packed Hf. A removed host atom goes to a reservoir at either of two limits. Each is where the host meets that pure element (face-centred cubic Ir; diamond-cubic Si) or, if that comes first, where the other element's vacancies cost nothing. Each method has its own limits, which are named as in r²SCAN. These are outer bounds, which ignore antisites, the host's other compounds and any that the guest would form. A relaxation volume is by how much the defect would swell the crystal at a fixed shape (which the bulk modulus also assumes), from the cell's pressure. The strain energy is roughly what that swelling would take off the solution energy, and hasn't been taken off. A route's highest saddle includes the making of any vacancy, and so is its activation energy in equilibrium, along its easiest direction. Routes and sites that aren't listed aren't compared, and may be lower.", "known_errors": "These solution energies haven't been checked against measurements. In compounds, activation energies were on average 51% off the measured ones, and 9 of 10 were too high. That misses our mark for the values. In tests, a final mesh 1.6 times as dense moved 9 solution energies by 0.03 eV on average (0.9% of their size, and 0.06 eV at most). Cells of twice the size moved 15 solution energies by 0.05 eV on average (1.4% of their size, and 0.19 eV at most). VASP in our DFT code's place moved 9 solution energies by 0.01 eV on average (0.3% of their size, and 0.03 eV at most).", "host": {"name": "IrSi", "structure": "MnP type", "space_group": "Pnma (62)", "r²SCAN lattice constants, Å": [5.54, 3.259, 6.265], "r²SCAN bulk modulus, GPa": 242, "supercell": "96 sites, at least 11.61 Å from their images", "formation energy, eV per atom": {"r²SCAN": -0.73, "PBEsol": -0.73, "RPBE": -0.66, "optB86b-vdW": -0.65}, "r²SCAN mean Bader charges, e": {"Ir": -1.32, "Si": 1.32}, "r²SCAN chemical potentials, in eV from the pure elements'": {"Ir-rich": {"Ir": 0.0, "Si": -1.46}, "Si-rich": {"Ir": -1.46, "Si": 0.0}}}, "sites": {"on the Ir site": {"solution energy, eV": {"against pure Ir": {"r²SCAN": 0.39, "PBEsol": 0.35, "RPBE": 0.33, "optB86b-vdW": 0.2}, "Ir-rich": {"r²SCAN": 0.39, "PBEsol": 0.35, "RPBE": 0.33, "optB86b-vdW": 0.2}, "Si-rich": {"r²SCAN": -1.08, "PBEsol": -1.1, "RPBE": -1.0, "optB86b-vdW": -1.09}}, "agreement": "r²SCAN, PBEsol, RPBE and optB86b-vdW put its value against pure Ir from 0.20 to 0.39 eV, a spread of 49% of r²SCAN's value.", "in r²SCAN": {"guest's nearest atoms' distances, Å": {"Si": [2.64, 2.64, 2.65, 2.69, 2.69, 2.72], "Ir": [2.76, 2.78, 2.78, 2.81, 3.16, 3.16]}, "guest's Bader charge, e": 1.7, "guest's Bader volume, Å³": 11.8, "guest's moment, μB": 0.0, "relaxation volume, Å³": 8.2, "those distances in the perfect crystal, Å": {"Si": [2.4, 2.4, 2.44, 2.46, 2.56, 2.56], "Ir": [2.83, 2.83, 3.04, 3.04]}, "guest's distance from the site, Å": 0.21, "largest move of a host atom, Å": 0.35, "strain energy of the fixed cell, eV": 0.04, "atoms around the guest (x y z from it, Å)": "Si -1.05 -1.65 1.77; Si -1.05 1.65 1.77; Si -2.01 0.00 -1.73; Si 1.90 -1.75 -0.72; Si 1.90 1.75 -0.72; Si 0.97 0.00 2.54; Ir 2.67 0.00 0.69; Ir -0.01 -1.53 -2.32; Ir -0.01 1.53 -2.32; Ir -2.72 -0.01 0.70; Ir 0.03 3.15 0.22; Ir 0.03 -3.15 0.22"}}, "on the Si site": {"solution energy, eV": {"against pure Si": {"r²SCAN": 0.6, "PBEsol": 0.89, "RPBE": 0.62, "optB86b-vdW": 0.52}, "Ir-rich": {"r²SCAN": -0.86, "PBEsol": -0.57, "RPBE": -0.71, "optB86b-vdW": -0.77}, "Si-rich": {"r²SCAN": 0.6, "PBEsol": 0.89, "RPBE": 0.62, "optB86b-vdW": 0.52}}, "agreement": "r²SCAN, PBEsol, RPBE and optB86b-vdW put its value against pure Si from 0.52 to 0.89 eV, a spread of 62% of r²SCAN's value.", "in r²SCAN": {"guest's nearest atoms' distances, Å": {"Ir": [2.56, 2.56, 2.65, 2.65, 2.7, 2.71], "Si": [2.87, 2.87, 3.24, 3.31]}, "guest's Bader charge, e": 1.85, "guest's Bader volume, Å³": 11.7, "guest's moment, μB": 0.0, "relaxation volume, Å³": 9.4, "those distances in the perfect crystal, Å": {"Ir": [2.4, 2.4, 2.44, 2.46, 2.56, 2.56], "Si": [2.71, 2.71]}, "guest's distance from the site, Å": 0.35, "largest move of a host atom, Å": 0.37, "strain energy of the fixed cell, eV": 0.05, "atoms around the guest (x y z from it, Å)": "Ir -1.11 -1.99 1.18; Ir -1.10 1.99 1.19; Ir 1.75 -1.91 0.54; Ir 1.75 1.91 0.54; Ir 1.77 -0.04 -2.04; Ir -1.03 -0.02 -2.50; Si -2.04 1.68 -1.13; Si -2.05 -1.68 -1.12; Si 2.66 0.00 1.85; Si -2.72 0.00 1.89; Si 0.72 -1.70 2.79; Si 0.72 1.70 2.80; Si -0.01 -3.35 -0.41; Si -0.01 3.35 -0.41"}}}, "compared": {"Ir-rich": {"lowest of these sites": {"r²SCAN": "Si site", "PBEsol": "Si site", "RPBE": "Si site", "optB86b-vdW": "Si site"}, "each route's highest saddle over the guest on its lowest site, eV": {"by Ir vacancies": {"r²SCAN": 5.52, "PBEsol": 5.39, "RPBE": 4.89, "optB86b-vdW": 5.01}}}, "Si-rich": {"lowest of these sites": {"r²SCAN": "Ir site", "PBEsol": "Ir site", "RPBE": "Ir site", "optB86b-vdW": "Ir site"}, "each route's highest saddle over the guest on its lowest site, or in a pair with a vacancy where that lies lower, eV": {"by Ir vacancies": {"r²SCAN": 2.81, "PBEsol": 3.05, "RPBE": 2.54, "optB86b-vdW": 2.74}}, "such a pair's depth under the lowest site, with its vacancy paid for and with no clusters, eV": {"on Ir sites": {"r²SCAN": 0.0, "PBEsol": 0.04, "RPBE": 0.02, "optB86b-vdW": 0.0}}}}, "run_times": ["r²SCAN relaxation of the perfect supercell, in our DFT code (96 atoms): 40 s on 16 vCPUs (AMD EPYC).", "r²SCAN single points at the full cutoff, on the fine mesh with a search for lower electronic states, and on the coarse mesh, in our DFT code, 3 runs (96 atoms): 36 to 38 s each on one H100.", "single points in PBEsol, RPBE, optB86b-vdW, in our DFT code, 3 runs (96 atoms): 12 to 15 s each on one H100.", "relaxations of a reference crystal or molecule in each functional, in our DFT code, 8 runs (1 to 8 atoms): 8 to 105 s each on 8 vCPUs (AMD EPYC).", "a search for single sites' forms with the learned potential PET-OMat-S 1.0, which only proposes structures, 2 runs (96 atoms): 46 to 54 s each on 4 vCPUs (AMD EPYC).", "r²SCAN relaxations of one site, in our DFT code, 2 runs (96 atoms): 60 to 61 s each on 8 vCPUs (AMD EPYC 9755)."]}